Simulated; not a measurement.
{"formula": "KP3O8", "space_group": "P-3", "property": "effective masses", "method": {"name": "r²SCAN without spin–orbit coupling or phonons, as the bare bands' conductivity masses, averaged over each edge's carriers at 300 K", "program": "The DFT code and BoltzTraP2 26.3.1", "known_error": "We have no test on bands as narrow as its holes', whose masses depend strongly on the functional, and whose real carriers often hop as small polarons, while in our tests the electrons' masses of 12 semiconductors were 8% off HSE06's."}, "notes": ["A carrier's mass is the harmonic mean over directions.", "The distance to the next band is the least at one k-point, among the states within 0.1 eV of the edge.", "The remaining notes are on the crystal's structure and ground state.", "The gap in r²SCAN is typically 20 to 30% too narrow, by our tests."], "structure": {"cell": {"a": 4.516, "c": 8.42}, "sites": [["K", "1a", 0, 0, 0], ["P", "1b", 0, 0, 0.5], ["P", "2d", "1/3", "2/3", 0.3144], ["O", "2d", "1/3", "2/3", 0.139], ["O", "6g", 0.0425, 0.3214, 0.3818]], "relaxed_in": "r²SCAN", "starting_structure": "a calculated one from the Alexandria database"}, "values": {"electron_mass_mₑ": 0.64, "electron_masses_by_direction_mₑ": {"in the ab plane": 0.66, "along c": 0.6}, "electron_density_of_states_mass_mₑ": 0.63, "effective_density_of_conduction_states_at_300_K_per_cm3": 1.2e+19, "conduction_bottom_at": "Γ", "distance_to_the_next_conduction_band_eV": 1.99, "hole_mass_mₑ": 3.3, "hole_masses_by_direction_mₑ": {"in the ab plane": 3.6, "along c": 2.8}, "hole_density_of_states_mass_mₑ": 5.0, "effective_density_of_valence_states_at_300_K_per_cm3": 2.8e+20, "valence_top_at": "A", "distance_to_the_next_valence_band_eV": 0.0}, "ground_state": {"method": "r²SCAN", "program": "dft", "energy_above_hull_meV_per_atom": 11, "magnetic_order": "none"}, "notes_on_the_results": {"notes": ["Two bands meet at the valence top, to within 5 meV."]}, "run_times": {"this_property": ["r²SCAN single point with band energies, 2 runs (12 atoms, 75 k-points): 15 s (bands at 73 k-points) and 15 s (bands at 55 k-points) on 4 vCPUs (Intel Xeon).", "r²SCAN single point with band energies, 3 runs (12 atoms, 75 k-points): from 5 s to 9 s (both of those: bands at 320 k-points) on 16 vCPUs, summing to 20 s.", "BoltzTraP2, band interpolation and Boltzmann transport (12 atoms, 5 bands, 234 irreducible k-points): 7 s on 4 vCPUs (AMD EPYC).", "Together these used 7.8 vCPU-minutes."]}}